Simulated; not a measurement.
{"formula": "CsSbF6", "space_group": "R-3", "property": "point defect", "of": {"defect": "interstitial Sb"}, "method": {"name": "r²SCAN supercell at one k-point, searched from several starting structures in PBEsol, corrected for its size, and set against HSE06's band edges", "program": "VASP 6.6.1, with our DFT code for the band edges and the permittivity, and pydefect 0.10.1 for the correction"}, "notes": ["Charges from +3 to +1 were calculated, in a supercell of 48 atoms whose images lie 9.5 Å apart. There, at one mean-value k-point, away from Γ, VASP relaxed ten defect structures with PBEsol, and then, with r²SCAN, the best at each charge that the defect held. A relaxation stops, often at its first step in the second functional, once it is predicted to gain under 4 meV more in the first or 8 meV in the second, and that gain is counted. One that runs out of steps may have up to 50 meV left. The size correction (after Kumagai and Oba) uses a static permittivity of 4.6 to 4.8 by axis.", "Only its likeliest places were calculated, so a lower one may have been missed.", "The remaining notes are on the crystal's structure and ground state.", "The gap of a halide in r²SCAN is typically 25 to 35% too narrow, by our tests."], "caution": "Some of these results are doubtful; see the notes after them.", "values": {"stable_charges": null, "transition_levels": null, "formation_energy_with_fermi_level_at_valence_band_top_eV": null, "formation_energy_with_fermi_level_in_mid_gap_eV": null}, "structure": {"cell": {"a": 7.867, "c": 8.088}, "sites": [["Cs", "3a", 0, 0, 0], ["Sb", "3b", 0, 0, 0.5], ["F", "18f", 0.051, 0.2156, 0.6376]], "relaxed_in": "r²SCAN", "starting_structure": "a measured one from the Crystallography Open Database"}, "ground_state": {"method": "r²SCAN", "program": "our DFT code", "energy_above_hull_meV_per_atom": 0, "magnetic_order": "none"}, "notes_on_the_results": {"notes": ["The band edges are HSE06's, by our DFT code, 7.9 eV apart. Aligned by the mean electrostatic potential, HSE06's valence-band top lies 1.15 eV below r²SCAN's, and its conduction-band bottom 0.44 eV above r²SCAN's, whose gap is 6.27 eV with the supercell's settings. These values leave out spin–orbit coupling, which hardly changes the ground state's gap. Unless it is said below, a deep level stays put while those edges move, so its depth changes by that edge's shift.", "The defect's levels aren't settled, since at a charge of +3 and +1 the whole cell rearranged.", "These further numbers aren't settled. States at a charge of +3 and +1 aren't counted, since the whole cell rearranged. If they are counted, then by r²SCAN's own states, at +3 and +1, (+3/+1) lies 3.14 eV above the valence-band top. The formation energy in mid-gap is then 1.01 eV, under the conditions of growth that favour the defect most."], "on_the_method": {"known_error": "This sort of defect wasn't checked systematically, but donors' levels deeper than 0.1 eV were 0.4 eV from measured ones on average, and anion vacancies' 0.6 eV; formation energies were 0.5 eV off for Schottky and Frenkel pairs, nearly all in halides, and a like calculation of neutral oxygen vacancies was 0.8 eV off."}}, "run_times": {"this_property": ["Our DFT code, r²SCAN single point (8 atoms, 81 k-points): 8 s on 4 vCPUs (Intel Xeon).", "Our DFT code, HSE06 single point with band energies (8 atoms, 54 k-points, bands at 1 k-point): 19 s on 16 vCPUs (AMD EPYC).", "Our DFT code, r²SCAN single point with band energies (8 atoms, 128 k-points, bands at 4 k-points): 13 s on 4 vCPUs (Intel Xeon).", "Our DFT code, r²SCAN DFPT Γ-point phonons, permittivity and Born charges with their ground state (8 atoms, 81 k-points, further k-points of its own for the field's response): 20 s on 16 vCPUs (AMD EPYC).", "pydefect, finite-size charge corrections, 13 runs: 2 s each on 4 vCPUs (Intel Xeon), summing to 26 s.", "Its runs, timed or not, include those on the perfect crystal, and any on an element, but not those behind its hull of competing phases."]}}